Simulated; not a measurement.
{"formula": "MnSeO3", "space_group": "P2_1/c", "property": "a calculation that gave no result", "of": {"calculation": "magnetocrystalline anisotropy", "settings": {"functional": "r2SCAN", "self-consistent": false}}, "method": {"name": "magnetocrystalline anisotropy, for the crystal as relaxed in r²SCAN+U (U = 1.7 eV on Mn)", "program": "dft"}, "notes": ["The remaining notes are on the crystal's structure and ground state.", "In our tests on oxides of divalent Mn or Ni, the gap in r²SCAN with a U was mostly too narrow, by up to 1.8 eV.", "r²SCAN+U can choose the wrong magnetic order, or give one to a crystal that really has none."], "structure": {"cell": {"a": 8.057, "b": 8.353, "c": 10.51, "beta": 125.01}, "sites": [["Mn", "4e", 0.0253, 0.204, 0.0147], ["Mn", "4e", 0.3034, 0.1196, 0.8761], ["Se", "4e", 0.1383, 0.5031, 0.8314], ["Se", "4e", 0.4331, 0.6302, 0.21], ["O", "4e", 0.0287, 0.5119, 0.369], ["O", "4e", 0.0304, 0.0889, 0.641], ["O", "4e", 0.144, 0.1855, 0.3959], ["O", "4e", 0.2887, 0.705, 0.6555], ["O", "4e", 0.3381, 0.2096, 0.2337], ["O", "4e", 0.4719, 0.5849, 0.3845]], "relaxed_in": "r²SCAN+U (U = 1.7 eV on Mn)", "starting_structure": "a measured one from the Crystallography Open Database"}, "ground_state": {"method": "r²SCAN+U", "program": "dft", "energy_above_hull_meV_per_atom": 0, "magnetic_order": "antiferromagnetic"}, "notes_on_the_results": {"notes": ["The anisotropy is not settled, since spin–orbit coupling cants the spins or mixes the levels too strongly for second variation to hold. Second variation gives K = 246.58 MJ/m³, which isn't given as a value. Spin–orbit coupling is added to the collinear state by second variation. In r²SCAN the spin moments within atomic spheres are Mn1 ±4.16, Mn2 ±4.16, O2 ±0.04, O4 ±0.03, O6 ±0.04 μB. This calculation leaves out the U, so its moments and gap differ from the ground state's. Without spin–orbit coupling, and on a rough k-mesh, the gap is about 2.7 eV. The finest k-mesh has 216 points, with 306 empty bands and a smearing of 0.05 eV."]}, "run_times": {"this_calculation": ["r²SCAN single point with force-theorem magnetic anisotropy, 2 runs (40 atoms, 3×3×3 k-mesh, spin-polarised): 5.4 min and 9.4 min (6×6×6 k-mesh for the non-self-consistent bands) on 16 vCPUs.", "pymatgen, Ewald sums of magnetic dipoles: 1 s on 4 vCPUs (Intel Xeon).", "Together these used 4.0 vCPU-hours."]}}